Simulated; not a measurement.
{"formula": "KGaBr4", "space_group": "R3c", "property": "effective masses", "method": {"name": "r²SCAN+rVV10 without spin–orbit coupling or phonons, as the bare bands' conductivity masses, averaged over each edge's carriers at 300 K", "program": "The DFT code and BoltzTraP2 26.3.1", "known_error": "We have no test on bands as narrow as its holes', whose masses depend strongly on the functional, and whose real carriers often hop as small polarons, while in our tests the electrons' masses of 12 semiconductors were 8% off HSE06's."}, "notes": ["A carrier's mass is the harmonic mean over directions.", "The distance to the next band is the least at one k-point, among the states within 0.1 eV of the edge.", "A density-of-states mass gives the effective density of states at 300 K, and can lie under the conductivity mass where a band isn't parabolic.", "Spin–orbit coupling splits a degenerate valence top, and can make the holes' density-of-states mass lighter.", "The remaining notes are on the crystal's structure and ground state.", "The gap of a halide in r²SCAN+rVV10 is typically 25 to 35% too narrow, by our tests."], "values": {"electron_mass_mₑ": 0.62, "electron_masses_by_direction_mₑ": {"in the ab plane": 0.6, "along c": 0.66}, "electron_density_of_states_mass_mₑ": 0.58, "effective_density_of_conduction_states_at_300_K_per_cm3": 1.1e+19, "conduction_bottom_at": "Γ", "distance_to_the_next_conduction_band_eV": 0.34, "hole_mass_mₑ": 11, "hole_masses_by_direction_mₑ": {"in the ab plane": 13, "along c": 9.0}, "hole_density_of_states_mass_mₑ": 8.1, "effective_density_of_valence_states_at_300_K_per_cm3": 5.8e+20, "valence_top_at": "Γ", "distance_to_the_next_valence_band_eV": 0.0}, "structure": {"cell": {"a": 21.705, "c": 8.762}, "sites": [["K", "18b", 0.0077, 0.2116, 0], ["Ga", "18b", 0.0114, 0.2015, 0.517], ["Br", "18b", 0.0352, 0.12, 0.3968], ["Br", "18b", 0.0485, 0.4905, 0.3282], ["Br", "18b", 0.0662, 0.3884, 1.0015], ["Br", "18b", 0.1933, 0.4414, 0.3487]], "relaxed_in": "r²SCAN+rVV10", "starting_structure": "a calculated one from the Materials Project"}, "ground_state": {"method": "r²SCAN+rVV10", "program": "dft", "energy_above_hull_meV_per_atom": 0, "magnetic_order": "none"}, "notes_on_the_results": {"notes": ["Two bands meet at the valence top, to within 5 meV."]}, "run_times": {"this_property": ["r²SCAN+rVV10 single point with band energies, 5 runs (36 atoms, 3×3×3 k-mesh): from 27 s (bands at 12 k-points) to 6.2 min (bands at 320 k-points) on 16 vCPUs (AMD EPYC), summing to 14 min.", "BoltzTraP2, band interpolation and Boltzmann transport (36 atoms, 22 bands, 103 irreducible k-points): 4 s on 4 vCPUs (AMD EPYC).", "Together these used 3.8 vCPU-hours."]}}